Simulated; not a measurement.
{"formula": "SrY2Ir2", "space_group": "I4/mmm", "property": "electric field gradients and quadrupole couplings", "method": {"name": "r²SCAN", "program": "dft", "known_error": "These runs use's own PAW data, which differ from the ground state's."}, "notes": ["The gradients are for atoms at rest. Vzz is the tensor's principal value of largest size. A coupling is the size of eQVzz/h, for the isotope's tabulated quadrupole moment Q (Stone, IAEA, INDC(NDS)-0833, 2021).", "Spin–orbit coupling is left out, which can move the gradients at and beside Ir. In our tests it moved some heavy elements' by next to nothing, and Bi's in Bi₂Se₃ by over half."], "caution": "Some of these results are doubtful; see the notes after them.", "values": {"sites": {"Sr": {"Vzz_1e21_V_per_m2": 4.13, "asymmetry": 0.0, "isotope": "87Sr", "quadrupole_coupling_size_MHz": 30.4, "highest_NQR_line_MHz": 5.07}, "Y": {"Vzz_1e21_V_per_m2": 2.52, "asymmetry": 0.0}, "Ir": {"Vzz_1e21_V_per_m2": -12.3, "asymmetry": 0.0, "Vzz_axis": "along c (towards a neighbouring Ir)", "isotope": "191Ir", "quadrupole_coupling_size_MHz": 242, "highest_NQR_line_MHz": 121}}}, "structure": {"cell": {"a": 4.666, "c": 11.816}, "sites": [["Sr", "2a", 0, 0, 0], ["Y", "4d", 0, 0.5, 0.25], ["Ir", "4e", 0, 0, 0.392]], "relaxed_in": "r²SCAN", "starting_structure": "a calculated one from the Alexandria database"}, "ground_state": {"method": "r²SCAN", "program": "dft", "energy_above_hull_meV_per_atom": 83, "magnetic_order": "none"}, "notes_on_the_results": {"notes": ["By Löwdin's projections in the DFT code, Ir's d orbitals hold 8.20 electrons, and dxy + dx²−y² − (dxz + dyz)/2 − dz² is +0.16, with z along the axis of Vzz. These counts move charge from anions to cations, so they compare only between sites with like neighbours, and to about 0.03 electron. A positive imbalance makes Vzz more positive, but uneven p orbitals, which aren't counted, often outweigh it.", "The gradient at Ir is less sure than the known error says.", "At Sr and Y, a coarser mesh of k-points may change the gradient by up to a quarter, or by 0.04 × 10²¹ V/m² where it is small."]}, "run_times": {"this_property": ["r²SCAN single point with electric field gradients (5 atoms, 3,087 k-points): 36 s on 4 vCPUs (Intel Xeon).", "r²SCAN single point with electric field gradients on a coarser k-mesh as a check (5 atoms, 1,600 k-points): 20 s on 4 vCPUs (Intel Xeon).", "r²SCAN single point (5 atoms, 864 k-points): 21 s on 4 vCPUs (Intel Xeon).", "Together these used 5.1 vCPU-minutes."]}}